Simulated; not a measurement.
{"formula": "CrPd6Au2", "space_group": "P4_2/mnm", "property": "Mössbauer parameters", "of": {"nucleus": "197Au"}, "method": {"name": "r²SCAN", "program": "dft", "known_error": "Those of linear gold(I) were 11 to 38% too small, and those of square-planar gold(III) up to 1.9 mm/s off, most of all where the measured one is near zero. These runs use the DFT code's usual PAW data, as the ground state did."}, "notes": ["The hyperfine field rests on the calculated magnetic order, leaves out its orbital and dipolar parts, which can be as large, and isn't given as a value. It has hardly been tested at this nucleus, and may be several times off.", "Spin–orbit coupling is left out, which can move the gradients at and beside Au. In our tests it moved some heavy elements' by next to nothing, and Bi's in Bi₂Se₃ by over half.", "The gradients are those of the magnetic state, whose order, uneven filling of the orbitals or slight distortion can give a site a gradient or an asymmetry that the structure's symmetry forbids.", "The remaining notes are on the crystal's structure and ground state.", "r²SCAN puts the magnetic metals Cr, Fe and Co too low in energy beside many of their compounds, so one that has been made can seem unstable, most of all where that element is among its competing phases.", "r²SCAN can give a metal moments that are too large, or that the real one lacks, and can choose the wrong order."], "values": {"sites": {"Au": {"isomer_shift_mm_per_s": null, "quadrupole_splitting_mm_per_s": -0.56, "Vzz_1e21_V_per_m2": -5.24, "asymmetry": 0.26, "Vzz_axis": "at right angles to c", "contact_hyperfine_field_T": null}}}, "structure": {"cell": {"a": 8.352, "c": 3.976}, "sites": [["Cr", "2a", 0, 0, 0], ["Pd", "4f", 0.3365, 0.3365, 0], ["Pd", "8i", 0.0011, 0.3316, 0], ["Au", "4g", 0.3326, 0.6674, 0]], "relaxed_in": "r²SCAN", "starting_structure": "a guess, made by putting other elements into another crystal's structure, and relaxing or resizing it with learned potentials"}, "ground_state": {"method": "r²SCAN", "program": "dft", "energy_above_hull_meV_per_atom": 4, "magnetic_order": "antiferromagnetic"}, "notes_on_the_results": {"notes": ["The parameters are for atoms at rest. Velocities are for the γ ray of 77.3 keV. The splitting has the sign of eQVzz, for the ground level's tabulated quadrupole moment Q of +547 mb (Stone, IAEA, INDC(NDS)-0833, 2021).", "At Au the isomer shift comes out as +1.82 mm/s.", "At Au the calculation gives a contact hyperfine field of size 4.0 T.", "By Löwdin's projections in the DFT code, Au's d orbitals hold 9.69 electrons, and dxy + dx²−y² − (dxz + dyz)/2 − dz² is 0.00, with z along the axis of Vzz. These counts move charge from anions to cations, so they compare only between sites with like neighbours, and to about 0.03 electron. A positive imbalance makes Vzz more positive, but uneven p orbitals, which aren't counted, often outweigh it.", "The isomer shift is against a source in Pt, from the density at the nucleus by a straight line that is fitted to the measured shifts of 12 sites. It misses those by nearly a fifth of their range, so the shift isn't given as a value."]}, "run_times": {"this_property": ["r²SCAN single point with electric field gradients (36 atoms, 180 k-points, spin-polarised): 6.7 min on 16 vCPUs (Intel Xeon).", "r²SCAN single point with electric field gradients on a coarser k-mesh as a check (36 atoms, 96 k-points, spin-polarised): 5.1 min on 16 vCPUs (Intel Xeon).", "r²SCAN single point (36 atoms, 200 k-points, spin-polarised): 4.6 min on 16 vCPUs (AMD EPYC).", "Together these used 4.4 vCPU-hours."]}}